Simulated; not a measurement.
{"title": "Diffusion of Ge through Ta₂N, by Ta vacancies", "series": ["Ge in conducting nitrides, on a metal's site", "Guests in Ta₂N, on the Ta site"], "method": "Plane-wave PAW DFT in our DFT code, in a neutral periodic cell of the ideal crystal, of fixed size, at 0 K, with no zero-point energy or spin–orbit coupling. The learned potentials PET-MAD-S 1.6 and PET-OMat-S 1.0 proposed starting structures, and give none of the values. r²SCAN relaxed them with quicker settings: a 2×2×2 k-mesh, a smearing of 0.2 eV, coarser grids, larger cores for a host's late metals, and plane waves that fade out around 390 eV. r²SCAN's energies are single points at those structures, on a 6×6×6 mesh (interpolated from a coarser one) with that cutoff at 510 eV and a search for lower electronic and magnetic states, and are extrapolated from a smearing of 0.1 eV to none. PBEsol, RPBE and optB86b-vdW gave single points on the coarse mesh, with spin only where r²SCAN has moments and with those structures stretched to each one's own lattice, and take r²SCAN's correction for the mesh. Tantalum has 13 valence electrons.", "search": "As the barrier was high, each potential led a search of its own. In the one that is kept, the potential found 41 forms and tried 276 paths between them. Over both, r²SCAN made 59 relaxations, screened the saddles that could matter by single points, and made 44 climbing-image elastic bands, from bent starts. No saddle's vibrations were calculated. The search allows one vacancy, within 5.5 Å of the guest, and at most one host atom on a wrong site, so it leaves out clusters of vacancies. This is diffusion through the perfect lattice, while in a real film grain boundaries are often much faster.", "definitions": "The migration barrier is the highest saddle of the lowest path found on which the guest can travel without end, over the defect's lowest form. The pair has to travel as a whole, so the vacancy must also get round the guest, or leave it and come back. A binding energy is positive where the two attract. The activation energies are the highest saddle over the lone guest on its site, with and without the cost of making the vacancy, and hold at low temperature while few guests are paired. But where a vacancy costs less than the binding energy, most guests on these sites are paired in equilibrium, so the one with equilibrium vacancies counts from the pair, and equals the migration barrier. Clusters aren't allowed for. A guest that prefers another sort of site has to pay that difference too. A removed host atom goes to a reservoir at either of two limits. Each is where the host meets that pure element (body-centred cubic Ta; N₂ gas) or, if that comes first, where the other element's vacancies cost nothing. Each method has its own limits, which are named as in r²SCAN. These are outer bounds, which ignore antisites, the host's other compounds and any that the guest would form. A relaxation volume is by how much the defect would swell the crystal at a fixed shape (which the bulk modulus also assumes), and directions are on the conventional cell's three axes.", "known_errors": "Against measurements, the main method's activation energies with equilibrium vacancies, taken at a pure element's chemical potential or midway between the two and not at these records' narrower limits, were 51% off on average (2.25 eV, and at worst 101% too high, for Mo in MoSi₂) for 10 cases in TiC, ZrC, NbC, NiAl, MoSi₂, TiSi₂, CoSi₂ and TiN, and 9 were too high. That misses our mark for the values. The other functionals erred alike. The cell's size and the search's limits explain a part. The rest, which wasn't tested, is probably that real samples are off stoichiometry, and diffuse by clusters of defects or along boundaries. So diffusion in a real film may be many decades faster. The barrier wasn't checked apart from the other terms. In tests, a final mesh 1.6 times as dense moved 9 barriers by 0.01 eV on average (0.4% of their size, and 0.03 eV at most), and 21 vacancies' formation energies by 0.03 eV on average (1.4% of their size, and 0.13 eV at most). Cells of twice the size moved 14 barriers by 0.09 eV on average (3.0% of their size, and 0.39 eV at most), and 12 vacancies' formation energies by 0.07 eV on average (2.3% of their size, and 0.29 eV at most). VASP in our DFT code's place moved 7 barriers by 0.01 eV on average (0.3% of their size, and 0.02 eV at most), and 4 vacancies' formation energies by 0.01 eV on average (0.3% of their size, and 0.02 eV at most). The search can miss a lower path or form. Of 53 routes that a test searched again, twice as hard and with other potentials, 4 ended with a saddle or a resting form over 0.1 eV lower, and 2 with one that much higher, by up to 23% of the barrier. Binding energies are less sure in proportion. The denser mesh moved 7 of them by 0.03 eV on average (9% of their size, and 0.06 eV at most), and the larger cells moved 10 by 0.04 eV (10%, and 0.14 eV at most).", "host": {"name": "Ta₂N", "structure": "ε-Fe₂N type, a hexagonal metal with half its octahedral holes filled", "space_group": "P-31m (162)", "r²SCAN lattice constants, Å": [5.29, 5.29, 4.931], "r²SCAN bulk modulus, GPa": 298, "supercell": "108 sites, at least 11.67 Å from their images", "formation energy, eV per atom": {"r²SCAN": -1.03, "PBEsol": -1.06, "RPBE": -0.78, "optB86b-vdW": -1.03}, "r²SCAN mean Bader charges, e": {"Ta": 0.93, "N": -1.86}, "r²SCAN chemical potentials, in eV from the pure elements'": {"Ta-rich": {"Ta": 0.0, "N": -3.09}, "N-rich": {"Ta": -1.54, "N": 0.0}}}, "values": {"migration barrier, eV": {"r²SCAN": 3.68, "PBEsol": 3.59, "RPBE": 3.48, "optB86b-vdW": 3.58}, "vacancy's formation energy, eV": {"against pure Ta": {"r²SCAN": 2.55, "PBEsol": 2.77, "RPBE": 2.24, "optB86b-vdW": 2.67}, "Ta-rich": {"r²SCAN": 2.55, "PBEsol": 2.77, "RPBE": 2.24, "optB86b-vdW": 2.67}, "N-rich": {"r²SCAN": 1.0, "PBEsol": 1.18, "RPBE": 1.06, "optB86b-vdW": 1.12}}, "activation energy with equilibrium vacancies, eV": {"Ta-rich": {"r²SCAN": 5.06, "PBEsol": 5.37, "RPBE": 4.66, "optB86b-vdW": 5.16}, "N-rich": {"r²SCAN": 3.68, "PBEsol": 3.78, "RPBE": 3.49, "optB86b-vdW": 3.62}}, "binding energy of the lowest pair, eV": {"r²SCAN": 1.16, "PBEsol": 0.98, "RPBE": 1.05, "optB86b-vdW": 1.08}, "activation energy at a fixed concentration of vacancies, eV": {"r²SCAN": 2.51, "PBEsol": 2.6, "RPBE": 2.43, "optB86b-vdW": 2.5}, "r²SCAN binding energy of a pair 5.29 Å apart, partly with the quicker settings, eV": 0.07, "the path's highest hop that moves the guest": {"in which": "an atom of Ta moves 3.03 Å and the guest moves 1.39 Å", "its top over the lowest pair, eV": {"r²SCAN": 3.32, "PBEsol": 3.46, "RPBE": 3.17, "optB86b-vdW": 3.33}}, "directions": "That barrier is for travel along [0 0 1] or any equivalent. A vacancy that goes further than 5.5 Å from the guest wasn't tried, and might open more directions at that barrier.", "migration barrier in all three dimensions (an upper bound), eV": {"r²SCAN": 3.9, "PBEsol": 3.84, "RPBE": 3.74, "optB86b-vdW": 3.82}, "agreement": "r²SCAN, PBEsol, RPBE and optB86b-vdW put the migration barrier from 3.48 to 3.68 eV, a spread of 5% of r²SCAN's value."}, "rates": {"about": "Each is log₁₀ of a rate in s⁻¹, as ν exp(−E/kT) with that functional's energy. ν is 2.8 THz, the frequency in a sine-shaped well of the limiting hop's r²SCAN height, length and mass. That leaves out the entropy and the number of equivalent hops, which can add two or more decades, and an error of 0.1 eV is 0.75 decades at 400 °C.", "one pair's passages over the highest saddle": {"100 °C": {"r²SCAN": -37.2, "PBEsol": -36.0, "RPBE": -34.5, "optB86b-vdW": -35.9}, "400 °C": {"r²SCAN": -15.1, "PBEsol": -14.4, "RPBE": -13.6, "optB86b-vdW": -14.3}, "800 °C": {"r²SCAN": -4.8, "PBEsol": -4.4, "RPBE": -3.9, "optB86b-vdW": -4.3}}}, "the lowest form, in r²SCAN": {"form": "The guest lies off the sites, 1.5 Å from the nearest. Empty sites: Ta (1.5 Å from the guest), Ta (1.5 Å from the guest).", "guest's nearest atoms' distances, Å": {"Ta": [2.62, 2.62, 2.62, 2.62, 3.34, 3.34, 3.34, 3.34], "N": [2.78, 2.78, 2.95, 2.95, 2.95, 2.95]}, "guest's Bader charge, e": -0.34, "guest's Bader volume, Å³": 18.4, "guest's moment, μB": 0.0, "relaxation volume, Å³": -2.1, "atoms around the guest (x y z from it, Å)": "Ta 1.78 -1.50 1.22; Ta -1.78 -1.50 -1.22; Ta 1.77 1.50 1.21; Ta -1.78 1.50 -1.22; N 2.78 0.00 0.05; N -2.78 0.00 -0.05; N -0.02 -1.56 -2.50; N 0.02 -1.57 2.50; N 0.02 1.57 2.50; N -0.02 1.57 -2.50; Ta -0.85 -2.99 1.22; Ta 0.85 -2.99 -1.22; Ta 0.85 2.99 -1.22; Ta -0.85 2.99 1.22"}, "the highest saddle, in r²SCAN": {"on a hop in which": "an atom of Ta moves 3.07 Å", "that atom's nearest atoms' distances, Å": {"N": [2.14, 2.16, 2.71, 2.77], "Ge": [2.52], "Ta": [2.76]}, "guest's nearest atoms' distances, Å": {"N": [2.35, 2.36, 2.63], "Ta": [2.52, 2.58, 2.67, 2.74, 2.85, 2.89, 2.99]}, "guest's Bader charge, e": -0.51, "guest's Bader volume, Å³": 15.7, "guest's moment, μB": 0.0, "relaxation volume, Å³": -0.6, "atoms around the guest (x y z from it, Å)": "N 2.20 -0.33 0.77; N -0.66 1.45 -1.75; Ta 1.42 -1.28 -1.64; Ta -1.53 -0.24 2.07; N -0.64 -1.91 -1.69; Ta 1.19 1.28 2.02; Ta -2.37 1.31 -0.43; Ta 1.21 -1.80 1.85; Ta 0.25 2.85 -0.42; Ta -2.36 -1.79 -0.41; Ta 2.88 1.20 -0.41; Ta -1.44 -0.27 -2.80; N -3.26 -0.24 0.79; Ta 1.11 1.29 -2.96; Ta 0.18 -3.46 -0.49"}, "path": {"about": "Energies here are r²SCAN's with the quicker settings, over form A, which is the lowest with the final ones. These hops can be repeated without end, and each round advances the guest by 4.93 Å along [0 0 1] on average.", "forms": {"A": {"energy, eV": 0.0, "form": "The guest lies off the sites, 1.5 Å from the nearest. Empty sites: Ta (1.5 Å from the guest), Ta (1.5 Å from the guest)."}, "B": {"energy, eV": 0.04, "form": "The guest lies off the sites, 1.56 Å from the nearest. Empty sites: Ta (1.6 Å from the guest), Ta (1.6 Å from the guest)."}, "C": {"energy, eV": 1.21, "form": "The guest lies off the sites, 1.42 Å from the nearest. Empty or shared sites: N (1.4 Å from the guest), Ta (1.4 Å from the guest), Ta (1.6 Å from the guest). An atom of N (3.1 Å from the guest) lies off the sites, 1.95 Å from an atom of Ta."}, "D": {"energy, eV": 1.64, "form": "The guest lies off the sites, 1.23 Å from the nearest. Empty or shared sites: N (1.2 Å from the guest), Ta (1.3 Å from the guest), Ta (1.8 Å from the guest). An atom of N lies off the sites, 1.99 Å from the guest."}, "E": {"energy, eV": 0.92, "form": "The guest is on a site of Ta, 0.43 Å from its centre. Empty site: Ta (2.6 Å from the guest)."}, "F": {"energy, eV": 1.04, "form": "The guest is on a site of Ta, 0.26 Å from its centre. Empty site: Ta (3.0 Å from the guest)."}, "G": {"energy, eV": 1.29, "form": "The guest lies off the sites, 1.57 Å from the nearest. Empty sites: Ta (1.6 Å from the guest), Ta (1.6 Å from the guest)."}}, "hops": [{"from": "B", "to": "C", "in which": "an atom of N moves 1.7 Å", "top, eV": 2.05}, {"from": "C", "to": "D", "in which": "an atom of Ta moves 3.03 Å and the guest moves 1.39 Å", "top, eV": 3.32}, {"from": "D", "to": "E", "in which": "an atom of N moves 1.63 Å", "top, eV": 2.37}, {"from": "E", "to": "F", "in which": "an atom of Ta moves 3.07 Å", "top, eV": 3.68}, {"from": "F", "to": "G", "in which": "the guest moves 1.53 Å", "top, eV": 1.41}, {"from": "G", "to": "F", "in which": "the guest moves 1.53 Å", "top, eV": 1.41}, {"from": "F", "to": "E", "in which": "an atom of Ta moves 3.07 Å", "top, eV": 3.68}, {"from": "E", "to": "D", "in which": "an atom of N moves 1.63 Å", "top, eV": 2.37}, {"from": "D", "to": "C", "in which": "an atom of Ta moves 3.03 Å and the guest moves 1.39 Å", "top, eV": 3.32}, {"from": "C", "to": "B", "in which": "an atom of N moves 1.7 Å", "top, eV": 2.05}]}, "run_times": ["r²SCAN relaxation of the perfect supercell, in our DFT code (108 atoms): 62 s on 16 vCPUs (AMD EPYC).", "r²SCAN single points at the full cutoff, on the fine mesh with a search for lower electronic states, and on the coarse mesh, in our DFT code, 3 runs (107 to 108 atoms): 356 to 557 s each on 32 vCPUs (AMD EPYC).", "single points in PBEsol, RPBE, optB86b-vdW, in our DFT code, 3 runs (107 to 108 atoms): 112 to 154 s each on 8 vCPUs (AMD EPYC).", "relaxations of a reference crystal or molecule in each functional, in our DFT code, 8 runs (1 to 9 atoms): 5 to 60 s each on 8 vCPUs (AMD EPYC).", "a search for forms and paths with the learned potential PET-OMat-S 1.0, which only proposes structures (107 atoms): 1,018 s on 8 vCPUs (Intel Xeon).", "a stretch of the search for the lowest path, which is many r²SCAN relaxations and elastic bands, in our DFT code, 3 runs (107 atoms): 921 to 3,142 s each on 16 vCPUs (AMD EPYC, Intel Xeon).", "a search for forms and paths with the learned potential PET-MAD-S 1.6, which only proposes structures (107 atoms): 3,062 s on 8 vCPUs (AMD EPYC).", "a stretch of the search for the lowest path, which is many r²SCAN relaxations and elastic bands, in our DFT code (107 atoms): 1,281 s on one H100.", "r²SCAN single points at the full cutoff, on the fine mesh with a search for lower electronic states, and on the coarse mesh, in our DFT code, 5 runs (107 atoms): 33 to 43 s each on one H100.", "single points in PBEsol, RPBE, optB86b-vdW, in our DFT code (107 atoms): 33 s on one H100.", "a search for single sites' forms with the learned potential PET-OMat-S 1.0, which only proposes structures, 2 runs (107 to 108 atoms): 106 to 506 s each on 4 vCPUs (AMD EPYC).", "r²SCAN relaxations of one site, in our DFT code, 2 runs (107 to 108 atoms): 264 to 308 s each on 8 vCPUs (AMD EPYC, Intel Xeon)."]}